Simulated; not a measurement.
{"series": "CHC(C)O* + O* → CC(C)O* + OH*, on the clean faces of conductors", "what_changes": "the face", "about": "These values are gathered from the members' own records, and the series may have further members that aren't given here. A pair of members is compared in the methods that have both. The methods disagree on it if two put it in opposite orders, each by more than any stated margin, and it's otherwise too close to tell if one is within that margin. Signs are counted likewise. A percentage is null where the mean size is within the margin. Agreement between methods doesn't show that they're right.", "quantities": [{"quantity": "the reaction's energy, in eV", "methods_and_checks": ["Plane-wave PAW DFT. rev-vdW-DF2 made the structures and vibrations, from starts that learned potentials proposed, and r²SCAN+rVV10, optB88-vdW and RPBE are single points on those structures. optB88-vdW is close kin to rev-vdW-DF2, so their agreement shows little, and RPBE has no dispersion, so it binds large fragments too weakly. A star marks what is adsorbed. Each fragment is alone in its cell on a clean face, where a film that grows is crowded and rough. Energies are electronic, with no zero-point energy unless they say so. Against 9 binding energies of H, O and small molecules on Ru, Rh and Ir, derived from measurements, the mean absolute error was 0.33 eV (29% of the mean size) in rev-vdW-DF2, 0.49 (43%) in r²SCAN+rVV10, 0.33 (29%) in optB88-vdW and 0.29 (25%) in RPBE. In rev-vdW-DF2, all of them were too strong. RPBE's error is mostly that of NH₃ and two alkanes, which it binds too weakly or not at all. In rev-vdW-DF2, 7 differences between them of over 0.2 eV (0.61 on average) were 25% off, and 100% had the right sign. So rev-vdW-DF2 missed our pass mark (0.2 eV and 25%, with differences under 50% off and 85% right in sign). Trends between faces are barely tested. No measured case had a halogen, a precursor or a large ligand, or was on Mo or a compound."], "members": [{"member": "Mo(111)", "rev-vdW-DF2": 1.0, "r²SCAN+rVV10": 0.95, "optB88-vdW": 0.99, "RPBE": 0.86}, {"member": "Mo(321)", "rev-vdW-DF2": 0.76, "r²SCAN+rVV10": 0.78, "optB88-vdW": 0.82, "RPBE": 0.65}, {"member": "Ru(10-15)", "rev-vdW-DF2": 0.41, "r²SCAN+rVV10": 0.41, "optB88-vdW": 0.46, "RPBE": 0.37}], "agreement": {"margin": 0.05, "all methods but RPBE": {"on_each_member's_sign": {"agree": 3, "disagree": 0}, "on_each_pair's_order": {"agree": 3, "disagree": 0}}, "all methods": {"on_each_member's_sign": {"agree": 3, "disagree": 0}, "on_each_pair's_order": {"agree": 3, "disagree": 0}}, "r²SCAN+rVV10 against rev-vdW-DF2": {"on_each_member's_sign": {"agree": 3, "disagree": 0}, "on_each_pair's_order": {"agree": 3, "disagree": 0}, "mean_difference": -0.01, "mean_absolute_difference_as_percent_of_the_mean_size": 3.2, "mean_absolute_difference_in_changes_between_members_as_percent_of_their_mean_size": 11.9}, "optB88-vdW against rev-vdW-DF2": {"on_each_member's_sign": {"agree": 3, "disagree": 0}, "on_each_pair's_order": {"agree": 3, "disagree": 0}, "mean_difference": 0.0333, "mean_absolute_difference_as_percent_of_the_mean_size": 5.5, "mean_absolute_difference_in_changes_between_members_as_percent_of_their_mean_size": 11.9}, "RPBE against rev-vdW-DF2": {"on_each_member's_sign": {"agree": 3, "disagree": 0}, "on_each_pair's_order": {"agree": 3, "disagree": 0}, "mean_difference": -0.0967, "mean_absolute_difference_as_percent_of_the_mean_size": 13.4, "mean_absolute_difference_in_changes_between_members_as_percent_of_their_mean_size": 16.9}}}, {"quantity": "the barrier, as the rise from the reactants to the highest of them, the top and the products, in eV", "methods_and_checks": ["Plane-wave PAW DFT. rev-vdW-DF2 made the structures and vibrations, from starts that learned potentials proposed, and r²SCAN+rVV10, optB88-vdW and RPBE are single points on those structures. optB88-vdW is close kin to rev-vdW-DF2, so their agreement shows little, and RPBE has no dispersion, so it binds large fragments too weakly. A star marks what is adsorbed. Each fragment is alone in its cell on a clean face, where a film that grows is crowded and rough. Energies are electronic, with no zero-point energy unless they say so. Against 15 barriers of small molecules on Ru, Rh, Ir and NiAl, derived from measurements (three are those of functionals that match molecular beams, one of them RPBE), the mean absolute error was 0.41 eV (46% of the mean size) in rev-vdW-DF2, 0.50 (55%) in r²SCAN+rVV10, 0.35 (39%) in optB88-vdW and 0.16 (18%) in RPBE. On average rev-vdW-DF2 put the 7 from the gas 0.56 eV (77%) too low, the 5 splittings on the surface 0.29 eV (31%) too low and the 3 recombinations 0.28 eV (22%) too high. In rev-vdW-DF2, 29 differences between them of over 0.2 eV (0.87 on average) were 58% off, and 86% had the right sign. So rev-vdW-DF2 missed our pass mark (0.2 eV and 25%, with differences under 50% off and 85% right in sign). RPBE met it. Trends between faces are barely tested. No measured case had a halogen, a precursor or a large ligand, or was on Mo or a silicide."], "members": [{"member": "Mo(111)", "rev-vdW-DF2": 1.84, "r²SCAN+rVV10": 2.03, "optB88-vdW": 1.85, "RPBE": 1.58}, {"member": "Mo(321)", "rev-vdW-DF2": 1.88, "r²SCAN+rVV10": 1.98, "optB88-vdW": 1.99, "RPBE": 1.94}, {"member": "Ru(10-15)", "rev-vdW-DF2": 1.67, "r²SCAN+rVV10": 1.77, "optB88-vdW": 1.76, "RPBE": 1.71}], "agreement": {"margin": 0.05, "all methods but RPBE": {"on_each_member's_sign": {"agree": 3, "disagree": 0}, "on_each_pair's_order": {"agree": 2, "disagree": 0, "too_close_to_tell": 1}}, "all methods": {"on_each_member's_sign": {"agree": 3, "disagree": 0}, "on_each_pair's_order": {"agree": 1, "disagree": 1, "too_close_to_tell": 1}}, "r²SCAN+rVV10 against rev-vdW-DF2": {"on_each_member's_sign": {"agree": 3, "disagree": 0}, "on_each_pair's_order": {"agree": 2, "disagree": 0, "too_close_to_tell": 1}, "mean_difference": 0.13, "mean_absolute_difference_as_percent_of_the_mean_size": 7.2, "mean_absolute_difference_in_changes_between_members_as_percent_of_their_mean_size": 42.9}, "optB88-vdW against rev-vdW-DF2": {"on_each_member's_sign": {"agree": 3, "disagree": 0}, "on_each_pair's_order": {"agree": 2, "disagree": 0, "too_close_to_tell": 1}, "mean_difference": 0.07, "mean_absolute_difference_as_percent_of_the_mean_size": 3.9, "mean_absolute_difference_in_changes_between_members_as_percent_of_their_mean_size": 47.6}, "RPBE against rev-vdW-DF2": {"on_each_member's_sign": {"agree": 3, "disagree": 0}, "on_each_pair's_order": {"agree": 1, "disagree": 1, "too_close_to_tell": 1}, "mean_difference": -0.0533, "mean_absolute_difference_as_percent_of_the_mean_size": 6.7, "mean_absolute_difference_in_changes_between_members_as_percent_of_their_mean_size": 152.4}}}]}